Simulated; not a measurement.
{"material": "A free film of α (corundum, R-3c) Al2O3 with (01-12) faces, 3 layers of cations thick, at its crystal's own lattice, bare", "series": ["A free film of α (corundum, R-3c) Al2O3 with (01-12) faces, at its crystal's own lattice, bare. What changes is the thickness.", "A free film of a compound in the phase α (corundum, R-3c) with (01-12) faces, 3 layers of cations thick, at its crystal's own lattice, bare. What changes is the compound."], "method": "Plane-wave PAW DFT in VASP 6.6.1, with static nuclei and a 600 eV cutoff, on a neutral periodic film of Al6O9 with 14 Å of vacuum and a dipole correction. It was cut from the crystal's r²SCAN+rVV10 structure (indexed on a cell of 4.750, 4.750 and 12.963 Å at 90.0°, 90.0° and 120.0°), with a face of 4.750 × 5.118 Å at 90.0°. Energies are on a 3×3 k-mesh. Levels are on a 4×4 one with Γ, which can miss a band's edge, and so are HSE06's energies, as differences from r²SCAN+rVV10's. One-shot HSE06 is HSE06's energy and levels on r²SCAN+rVV10's orbitals, without self-consistency. There is no vibrational energy, substrate or electrode. The learned potential PET-MAD, with an electrostatic term of ours, relaxed 355 arrangements of a face on 1 cut between the layers of cations, with the inside held, and then 20 whole films. With its steps, r²SCAN+rVV10 relaxed 1 structure. No larger cell was searched, and no other phase unless the film fell into it. Every atom was free, with no symmetry. The other functionals' values are single points on that structure and on its crystal's. By our own marks, a film keeps its phase if at most a twentieth of its middle layers' bonds break, as few are new, and as vectors they lie within 0.35 Å of the crystal's on average. A bond that moves by over 1.2 Å counts as broken.", "known_errors": ["r²SCAN+rVV10's bare surface energies, as means over Wulff shapes, against 17 measured on oxides, nearly all by calorimetry on powders: 28% off on average (our mark is 25%), and 7 are too large in size; the changes between them are 79% off (mark 50%), and 37 of 49 go the right way. This missed our marks. The measurements disagree too: monoclinic ZrO2 has 3.45 J/m² by its heat of solution (Radha et al., 2009), and 1.93 by that of adsorbing water (Drazin and Castro, 2015).", "r²SCAN+rVV10's shifts of the outer atoms, against 18 from diffraction on TiO2, Al2O3, MgO and ZnO: 64% off on average (our mark is 40%), and 12 are too large in size; 16 of 18 have the right sign. This missed our marks.", "The crystals' ionisation energies in HSE06, one-shot or self-consistent, against 9 from photoemission on oxides and GaN: 7% off on average (our mark is 10%), and 3 are too large in size; the changes between them are 71% off (mark 50%), and 24 of 27 go the right way. This missed our marks.", "A search with twice the effort, from another seed, found a lower form, by over 0.02 J/m², in 0 of 40 bare films that keep their phase. The largest gain was 0.00 J/m², or 0% of their mean surface energy.", "The records give the forms so found, but a film with no such start may have missed as much.", "In PBEsol, Quantum ESPRESSO's energies for each area differ from VASP's by 1.1% on average, in 82 of our bare films.", "On average over the 27 of our bare Al2O3 films that had both, one-shot HSE06 differs from self-consistent HSE06 by 0.2% in the energy for each area, +0.06 eV (+0.8%) in the ionisation energy and -0.01 eV (-0.2%) in the gap."], "thickness_at_the_crystal's_density_nm": 0.52, "r²SCAN+rVV10_phase": "Of the 16 bonds that its middle has as cut, it has broken 0, and it has made 0 new. As vectors they lie 0.27 Å from the crystal's. The coordination there is 5.5. So it keeps its phase.", "energies": {"about": "The film's energy over that of its crystal, for the area of its two faces, so it's their mean.", "surface_energy_J_per_m2": {"r²SCAN+rVV10": 2.521, "r²SCAN": 2.294, "PBEsol": 2.171, "LDA": 2.402, "one-shot HSE06": 2.111, "HSE06": 2.106, "spread_as_percent_of_the_main_value": 16}, "the_compound's_usual_phase": "α (corundum, R-3c)", "the_film's_energy_over_that_phase's_crystal_meV_per_cation": {"r²SCAN+rVV10": 1275.0, "r²SCAN": 1160.1, "PBEsol": 1098.1, "LDA": 1214.8, "one-shot HSE06": 1067.4, "HSE06": 1064.9}}, "r²SCAN+rVV10_stress": {"about": "The film's stress beyond its crystal's, as the mean of its two faces. It's positive where a face would shrink, and x is along the cell's first axis.", "surface_stress_N_per_m": {"xx": -1.86, "yy": 0.55, "xy": 0.61}}, "levels_eV": {"the_top's_vacuum_over_the_bottom's": {"r²SCAN+rVV10": 1.88, "r²SCAN": 1.89, "PBEsol": 1.78, "LDA": 1.77, "HSE06": 1.92}, "about_the_edges": "Against the vacuum beside each face. The film's own edges are its last filled and first empty levels, wherever in the film they lie. The crystal's edges are those of the bulk, placed by the mean potential at the middle layers' cations, so they leave out surface states and confinement.", "the_film's_own_edges": {"r²SCAN+rVV10": {"top": {"ionisation_energy": 7.67, "electron_affinity": 3.66}, "bottom": {"ionisation_energy": 5.79, "electron_affinity": 1.78}, "gap": 4.01}, "one-shot HSE06": {"top": {"ionisation_energy": 8.56, "electron_affinity": 3.54}, "bottom": {"ionisation_energy": 6.68, "electron_affinity": 1.66}, "gap": 5.02}, "HSE06": {"top": {"ionisation_energy": 8.51, "electron_affinity": 3.5}, "bottom": {"ionisation_energy": 6.58, "electron_affinity": 1.58}, "gap": 5.01}}, "the_crystal's_edges": {"r²SCAN+rVV10": {"top": {"ionisation_energy": 8.96, "electron_affinity": 1.77}, "bottom": {"ionisation_energy": 7.09, "electron_affinity": -0.1}, "gap": 7.19}, "one-shot HSE06": {"top": {"ionisation_energy": 9.78, "electron_affinity": 1.64}, "bottom": {"ionisation_energy": 7.9, "electron_affinity": -0.23}, "gap": 8.14}, "HSE06": {"top": {"ionisation_energy": 9.71, "electron_affinity": 1.53}, "bottom": {"ionisation_energy": 7.78, "electron_affinity": -0.39}, "gap": 8.17}}}, "r²SCAN+rVV10_structure": {"about": "Coordinations are Hoppe's effective ones, with their weighted bond lengths. An anion's charge is Bader's, with its hydrogens'. A face's anions are those down to 1.2 Å under its outer layer of cations.", "space_group_within_0.05_A": "P1", "its_cut_leaves_two_like_faces": false, "the_crystal": {"coordination": 5.8, "bond_A": 1.899, "bader_charge_e": 2.52, "anions": ["6 O on 4 cations at 1.91 Å, -1.68 e"]}, "layers_of_cations_from_the_top": {"coordination": [3.8, 5.5, 4.7], "bond_A": [1.782, 1.897, 1.848], "bader_charge_e": [2.48, 2.51, 2.5]}, "spacings_between_them_A": [1.941, 1.283], "their_changes_from_the_crystal's_percent": [-5.7, -9.3], "each_face's_anions_and_any_foreign_ones_inside": {"top": ["1 O on 2 cations at 1.71 Å, -1.61 e", "2 O on 3 cations at 1.81 Å, -1.66 e"], "bottom": ["2 O on 3 cations at 1.84 Å, -1.65 e", "2 O on 4 cations at 1.93 Å, -1.68 e"]}, "cell_A": [[4.75, 0.0, 0.0], [0.0, 5.118, 0.0], [0.0, 0.0, 18.7]], "fractional_positions": {"O": "0.7387 0.1498 0.6266; 0.3401 0.3970 0.5538; 0.1533 0.9473 0.5501; 0.6427 0.8373 0.4909; 0.8288 0.3205 0.4902; 0.1905 0.6775 0.4217; 0.2964 0.1838 0.4203; 0.6596 0.5761 0.3777; 0.8330 0.0690 0.3734", "Al": "0.0072 0.2649 0.5749; 0.5027 0.0566 0.5619; 0.4848 0.4862 0.4681; 0.0009 0.9486 0.4612; 0.9644 0.3898 0.3972; 0.5207 0.9014 0.3949"}}, "run_times": ["a crystal's r²SCAN+rVV10 relaxation in VASP, with steps from PET-MAD (10 atoms): 409 s on 8 vCPUs (AMD EPYC).", "a search of the faces with the learned potential PET-MAD, 2 runs (15 atoms): 58 to 129 s each on 16 vCPUs (AMD EPYC, Intel Xeon).", "a film's r²SCAN+rVV10 relaxation in VASP, with steps from PET-MAD (15 atoms): 173 s on 8 vCPUs (Intel Xeon).", "a film's single points in VASP, in r²SCAN+rVV10, r²SCAN, PBEsol and the LDA, with Bader's charges by critic2 (15 atoms): 208 s on 8 vCPUs (Intel Xeon).", "a film's one-shot HSE06 single point in VASP, after one in r²SCAN+rVV10 (15 atoms): 113 s on 16 vCPUs (Intel Xeon).", "a film's HSE06 single point in VASP, after one in r²SCAN+rVV10 (15 atoms): 844 s on 16 vCPUs (AMD EPYC).", "a crystal's single points in VASP, in r²SCAN+rVV10, r²SCAN, PBEsol and the LDA, with Bader's charges by critic2, 2 runs (10 atoms): 185 to 245 s each on 8 vCPUs (AMD EPYC, Intel Xeon).", "a crystal's one-shot HSE06 single point in VASP, after one in r²SCAN+rVV10 (10 atoms): 186 s on 16 vCPUs (AMD EPYC).", "a crystal's HSE06 single point in VASP, after one in r²SCAN+rVV10, 2 runs (10 atoms): 762 to 780 s each on 32 vCPUs (AMD EPYC, Intel Xeon).", "a crystal's one-shot HSE06 single point in VASP, after one in r²SCAN+rVV10 (10 atoms): 212 s on 8 vCPUs (AMD EPYC).", "a crystal's r²SCAN+rVV10 relaxation in VASP, with steps from PET-MAD (10 atoms): 394 s on 16 vCPUs (Intel Xeon)."]}